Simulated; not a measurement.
{"formula": "PbS2", "space_group": "I4/mcm", "property": "phonon spectrum", "method": {"name": "harmonic phonons by finite displacements in r²SCAN", "program": "The DFT code for the forces and phonopy 4.13 for the interpolation, with our own scripts for the force constants and sums", "known_error": "In our tests of r²SCAN on insulators without moments, the highest optical frequency at Γ, without any longitudinal shift, was typically 1.3% from the measured one (91 crystals) and the entropy at 298 K 1.2% (62), with nine in ten within about 6 and 4%, but one soft polar mode was 30% too low."}, "notes": ["The force constants are from frozen waves at 4 distinct wavevectors, on a superlattice that is at least 11 Å across.", "The LO–TO splitting is from Born charges and ε∞ found by perturbation theory with r²SCAN.", "The sums over the modes are given whether or not the crystal survives to each temperature, and leave out anharmonicity and thermal expansion.", "An instability between the calculated wavevectors could be missed, as could a weak one to a uniform strain.", "The Debye temperature is that of a Debye spectrum with the same mean frequency, and can lie far from the usual one, which rests on the sound waves.", "The dispersion's lines are in the reciprocal axes of the conventional cell, and run from Γ up to the wave that doubles the primitive cell. A point with * is interpolated, which is least sure for the lowest branches, and can make a real mode imaginary. At ζ = 0 the longitudinal modes have their shift for that direction.", "Wavevectors q are in the reciprocal axes of the conventional cell.", "The vibrations are calculated without spin–orbit coupling, which can shift them with such heavy atoms.", "The remaining notes are on the crystal's structure and ground state.", "Without spin–orbit coupling, the gap in r²SCAN of a compound of Pb, Bi or Po can be far wider than the real one, as it is in PbTe and Bi₂Te₃.", "With spin–orbit coupling a gap in r²SCAN is usually too narrow, so it needn't be nearer the real one than the gap without."], "values": {"has_imaginary_modes": false, "highest_frequency_cm-1": 497, "optical_frequencies_at_gamma_cm-1": [42, 42, 49, 50, 81, 81, 83, 150, 161, 161, 168, 168, 233, 481, 497], "frequencies_at_zone_boundary_cm-1": {"q = (1/2, 1/2, 0)": [9, 30, 30, 31, 63, 73, 90, 98, 100, 122, 154, 159, 172, 191, 196, 198, 482, 488], "q = (0, 0, 1)": [29, 29, 33, 61, 61, 109, 116, 121, 121, 161, 161, 172, 172, 179, 181, 226, 477, 490], "q = (1/2, 0, 1/2)": [41, 41, 45, 45, 69, 69, 97, 97, 129, 129, 159, 159, 173, 173, 194, 194, 486, 486]}, "dispersion_cm-1": {"(ζ, 0, 0)": {"ζ = 0": [0, 0, 0, 42, 42, 49, 50, 81, 83, 149, 150, 161, 161, 168, 194, 233, 481, 497], "ζ = 1/4*": [20, 33, 41, 42, 47, 67, 68, 78, 126, 128, 142, 156, 158, 182, 193, 217, 482, 493], "ζ = 1/2*": [26, 34, 40, 52, 70, 81, 99, 117, 122, 125, 132, 157, 182, 183, 194, 196, 485, 486], "ζ = 3/4*": [27, 29, 36, 60, 67, 99, 114, 120, 122, 148, 149, 157, 166, 191, 193, 217, 479, 489], "ζ = 1": [29, 29, 33, 61, 61, 109, 116, 121, 121, 161, 161, 172, 172, 179, 181, 226, 477, 490]}, "(ζ, ζ, 0)": {"ζ = 0": [0, 0, 0, 42, 42, 49, 50, 81, 83, 149, 150, 161, 161, 168, 194, 233, 481, 497], "ζ = 1/8*": [14, 17, 41, 41, 42, 60, 60, 69, 110, 130, 148, 165, 166, 173, 190, 225, 481, 495], "ζ = 1/4*": [18, 23, 38, 41, 68, 72, 76, 81, 103, 136, 147, 160, 176, 179, 189, 205, 483, 491], "ζ = 3/8*": [13, 26, 33, 37, 71, 72, 86, 91, 112, 113, 153, 167, 176, 187, 191, 194, 483, 489], "ζ = 1/2": [9, 30, 30, 31, 63, 73, 90, 98, 100, 122, 154, 159, 172, 191, 196, 198, 482, 488]}, "(0, 0, ζ)": {"ζ = 0": [0, 0, 0, 42, 42, 49, 81, 81, 83, 150, 161, 161, 168, 168, 175, 233, 481, 497], "ζ = 1/4*": [16, 16, 44, 45, 45, 53, 87, 87, 98, 145, 157, 157, 172, 172, 174, 231, 480, 496], "ζ = 1/2*": [25, 25, 46, 53, 53, 80, 103, 103, 134, 137, 153, 153, 174, 176, 176, 229, 479, 494], "ζ = 3/4*": [28, 28, 37, 59, 59, 102, 117, 117, 122, 154, 154, 169, 176, 176, 177, 227, 477, 491], "ζ = 1": [29, 29, 33, 61, 61, 109, 116, 121, 121, 161, 161, 172, 172, 179, 181, 226, 477, 490]}}, "density_of_states": {"bin_width_cm-1": 25, "percent_of_modes": [2, 17, 10, 11, 11, 7, 14, 13, 3, 0, 0, 0, 0, 0, 0, 0, 0, 0, 0, 11]}, "mean_frequency_cm-1": 153, "mean_frequency_by_element_cm-1": {"Pb": 52, "S": 204}, "debye_temperature_of_the_mean_frequency_K": 294, "widest_gap_cm-1": 244, "branch_groups": [{"branches": 16, "range_cm-1": [0, 233], "kinetic_energy_percent": {"S": 63, "Pb": 37}}, {"branches": 2, "range_cm-1": [477, 497], "kinetic_energy_percent": {"S": 100}}], "zero_point_energy_meV_per_atom": 28.5, "vibrational_free_energy_meV_per_atom": {"50 K": 27, "100 K": 20, "200 K": -7, "298 K": -45, "600 K": -203, "1000 K": -471}, "vibrational_entropy_J_per_K_mol_atoms": {"50 K": 8.4, "100 K": 18.4, "200 K": 32.2, "298 K": 41.2, "600 K": 58.0, "1000 K": 70.6}, "isochoric_heat_capacity_J_per_K_mol_atoms": {"50 K": 11.0, "100 K": 17.6, "200 K": 21.8, "298 K": 23.3, "600 K": 24.5, "1000 K": 24.8}, "isochoric_specific_heat_at_298_K_J_per_g_K": 0.258, "mean_on_site_force_constant_N_per_m": {"Pb": 41, "S": 111}, "rms_displacement_along_one_axis_at_298_K_Å": {"Pb": 0.155, "S": 0.118}, "rms_displacement_along_one_axis_at_0_K_Å": {"Pb": 0.044, "S": 0.059}, "rms_displacement_by_axis_at_298_K_Å": {"Pb": {"c": 0.133, "perpendicular to c": 0.165}, "S": {"c": 0.129, "perpendicular to c": 0.112}}}, "structure": {"cell": {"a": 6.153, "c": 7.552}, "sites": [["Pb", "4a", 0, 0, 0.25], ["S", "8h", 0.1194, 0.6194, 0]], "relaxed_in": "r²SCAN", "starting_structure": "a calculated one from the Materials Project"}, "ground_state": {"method": "r²SCAN", "program": "dft", "energy_above_hull_meV_per_atom": 45, "magnetic_order": "none"}, "notes_on_the_results": {"notes": ["The optical frequencies at Γ are without the shift of the longitudinal modes, which takes none above the highest.", "The zone's boundary is listed only where a wave doubles the cell. The softest mode there has 99% of its kinetic energy on Pb, and moves the atoms mostly perpendicular to c. Pb moves furthest."]}, "run_times": {"this_property": ["r²SCAN single point (6 atoms, 8×8×8 k-mesh): 7 s on 4 vCPUs (AMD EPYC).", "r²SCAN single point, 14 runs: from 13 s (6 atoms, 8×8×8 k-mesh) to 22 s (12 atoms, 256 k-points) on 16 vCPUs (AMD EPYC), summing to 4.1 min.", "r²SCAN DFPT permittivity and Born charges with their ground state (6 atoms, 144 k-points, 8×8×8 k-mesh for the density and further k-points of its own for the field's response): 79 s on 4 vCPUs (AMD EPYC).", "phonopy, phonon spectrum and thermal properties from given force constants (6 atoms): 2 s on 4 vCPUs (AMD EPYC).", "phonopy, phonon density of states from given force constants (6 atoms): 2 s on 4 vCPUs (AMD EPYC).", "phonopy, phonon dispersion from given force constants (6 atoms): 2 s on 4 vCPUs (AMD EPYC).", "Together these used 71 vCPU-minutes."]}}